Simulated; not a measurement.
{"material": "Si₀.₆₂₅Ge₀.₃₁₂₅Sn₀.₀₆₂₅/Si on Si(001)", "family": "junctions of silicon, germanium and tin", "design": {"substrate": "Si", "face": "001", "first": "Si0.625Ge0.3125Sn0.0625", "second": "Si"}, "junction": "Si₀.₆₂₅Ge₀.₃₁₂₅Sn₀.₀₆₂₅/Si on Si(001)", "substrate": "Si", "face": "001", "method": "VASP. Each layer is strained to the substrate's lattice and relaxed in r²SCAN+rVV10. Its band edges are HSE06's, plus the shift that spin–orbit coupling gives the valence edge in r²SCAN. A superlattice of the two, relaxed in r²SCAN, lines them up. An alloy's conduction edge is the centre of its lowest unfolded valley. Its valence edge comes from the centre of its cell's three top levels, split again by the standard three-band formula, with its parents' calculated splitting under this strain and the cell's own strength of spin–orbit coupling.", "check_against_measurements": {"summary": "Against 19 measured junctions on (001), the barrier for holes missed by 0.10 eV on average, which passed narrowly. Most were measured by only one laboratory each, 17 have pure silicon as one side, and only three differ in tin, by up to 10%. The four barriers for electrons all join silicon to alloys with at most 35% germanium, so those in germanium-rich or tin alloys are unchecked, as are junctions of germanium with its tin alloys, the (110) face and the gaps.", "properties": {"barrier for holes": {"bar": "met", "least_change_taken_as_resolved": "0.2 eV"}, "barrier for electrons": {"bar": "missed, with only four measured junctions against the six needed, though those were 0.05 eV off on average", "least_change_taken_as_resolved": "0.2 eV"}}}, "limits": "The atoms are at rest and the interfaces abrupt. Each layer is taken as coherent and uniform, whether or not it could be grown so. This method's gaps are mostly too small, by up to about 0.3 eV in cubic III–V compounds, 0.5 in cubic II–VI ones and 0.9 in ZnO, so it can close a narrow gap that is really open. Against the centre of the top levels in cells of 256 atoms, in r²SCAN without spin–orbit coupling, an alloy's valence edge was mostly within 0.04 eV, but up to 0.12 too low in alloys of very unlike anions, whose highest, partly localised level lay up to 0.18 above it. The small cell also mixes the valleys, so the conduction edge can lie 0.3 eV above the cell's lowest level, and is then uncertain by about 0.1.", "definition": "A barrier is the step in energy that a carrier meets in passing from the first layer into the second, as the mean of the superlattice's two interfaces. For electrons it is the second layer's conduction edge less the first's, and for holes the first layer's valence edge less the second's.", "barriers_eV": {"HSE06": {"electrons": -0.09, "holes": 0.499}, "HSE06 with spin–orbit coupling": {"electrons": -0.09, "holes": 0.548}}, "alignment_as_calculated": "of type II, with electrons in the second layer and holes in the first, whose edges lie 0.57 eV apart, though its smaller barrier is near enough to zero for the method's error to change the type", "first_layer": {"material": "Si0.625Ge0.3125Sn0.0625", "cell": "one special quasirandom structure of 32 atoms", "unstrained_a_by_Vegards_law_A": 5.569, "mean_strain_in_plane_percent": -2.46, "strain_along_growth_axis_percent": 1.61, "mean_tensile_stress_in_plane_GPa": -4.1, "mean_bond_lengths_A": {"Ge–Ge": 2.422, "Ge–Sn": 2.55, "Si–Ge": 2.377, "Si–Si": 2.343, "Si–Sn": 2.514}, "band_gap_eV": {"HSE06": 0.73, "HSE06 with spin–orbit coupling": 0.665}, "HSE06_valleys_above_conduction_edge_eV": {"Δ": [0.0, 0.0, 0.31], "X": [0.12, 0.12, 0.39], "L": [0.74, 0.74, 0.74, 0.73], "Γ": [2.02]}, "splitting_of_top_two_valence_bands_from_its_parents_under_this_strain_eV": 0.103, "small_cells_own_highest_level_above_the_valence_edge_eV": 0.037, "structure_before_relaxing": {"cell_A": [[7.682, 0.0, 0.0], [0.0, 7.682, 0.0], [0.0, 0.0, 11.402]], "symbols": ["Ge", "Ge", "Si", "Si", "Si", "Si", "Ge", "Sn", "Si", "Ge", "Si", "Si", "Ge", "Ge", "Si", "Ge", "Si", "Si", "Sn", "Si", "Si", "Si", "Si", "Si", "Si", "Ge", "Si", "Si", "Si", "Si", "Ge", "Ge"], "positions_A": [[0.0, 0.0, 0.713], [1.92, 0.0, 2.138], [1.92, 1.92, 3.563], [0.0, 1.92, 4.988], [0.0, 0.0, 6.414], [1.92, 0.0, 7.839], [1.92, 1.92, 9.264], [0.0, 1.92, 10.689], [0.0, 3.841, 0.713], [1.92, 3.841, 2.138], [1.92, 5.762, 3.563], [0.0, 5.762, 4.988], [0.0, 3.841, 6.414], [1.92, 3.841, 7.839], [1.92, 5.762, 9.264], [0.0, 5.762, 10.689], [3.841, 0.0, 0.713], [5.762, 0.0, 2.138], [5.762, 1.92, 3.563], [3.841, 1.92, 4.988], [3.841, 0.0, 6.414], [5.762, 0.0, 7.839], [5.762, 1.92, 9.264], [3.841, 1.92, 10.689], [3.841, 3.841, 0.713], [5.762, 3.841, 2.138], [5.762, 5.762, 3.563], [3.841, 5.762, 4.988], [3.841, 3.841, 6.414], [5.762, 3.841, 7.839], [5.762, 5.762, 9.264], [3.841, 5.762, 10.689]]}, "structure_after_relaxing": {"cell_A": [[7.682, 0.0, 0.0], [0.0, 7.682, 0.0], [0.0, 0.0, 11.317]], "symbols": ["Ge", "Ge", "Si", "Si", "Si", "Si", "Ge", "Sn", "Si", "Ge", "Si", "Si", "Ge", "Ge", "Si", "Ge", "Si", "Si", "Sn", "Si", "Si", "Si", "Si", "Si", "Si", "Ge", "Si", "Si", "Si", "Si", "Ge", "Ge"], "positions_A": [[-0.002, -0.103, 0.803], [1.978, -0.004, 2.192], [1.933, 1.923, 3.602], [0.109, 1.89, 5.037], [0.015, -0.019, 6.384], [1.937, -0.057, 7.745], [2.033, 1.885, 9.111], [-0.038, 1.935, 10.597], [0.028, 3.945, 0.774], [1.949, 3.85, 2.174], [1.945, 5.763, 3.603], [-0.011, 5.793, 4.93], [-0.012, 3.858, 6.361], [1.965, 3.898, 7.768], [1.93, 5.792, 9.172], [0.043, 5.744, 10.579], [3.849, 0.004, 0.689], [5.709, -0.127, 2.079], [5.756, 1.9, 3.557], [3.737, 1.92, 5.067], [3.823, -0.037, 6.361], [5.741, 0.007, 7.721], [5.637, 1.917, 9.078], [3.87, 1.908, 10.61], [3.823, 3.833, 0.664], [5.741, 3.973, 2.06], [5.73, 5.789, 3.57], [3.847, 5.765, 4.958], [3.849, 3.877, 6.339], [5.714, 3.831, 7.738], [5.754, 5.761, 9.148], [3.801, 5.771, 10.599]]}}, "second_layer": {"material": "Si", "cell": "four atoms", "unstrained_a_by_Vegards_law_A": 5.432, "mean_strain_in_plane_percent": 0.0, "strain_along_growth_axis_percent": 0.0, "mean_tensile_stress_in_plane_GPa": 0.0, "mean_bond_lengths_A": {"Si–Si": 2.352}, "band_gap_eV": {"HSE06": 1.138, "HSE06 with spin–orbit coupling": 1.123}, "HSE06_valleys_above_conduction_edge_eV": {"Δ": [-0.0, -0.0, 0.0], "X": [0.15, 0.15, 0.15], "L": [1.1, 1.1, 1.1, 1.1], "Γ": [2.18]}, "r2SCAN_splitting_of_top_two_valence_bands_eV": 0.0, "structure_before_relaxing": {"cell_A": [[3.841, 0.0, 0.0], [0.0, 3.841, 0.0], [0.0, 0.0, 5.432]], "symbols": ["Si", "Si", "Si", "Si"], "positions_A": [[0.0, 0.0, 0.679], [1.92, 0.0, 2.037], [1.92, 1.92, 3.395], [0.0, 1.92, 4.753]]}, "structure_after_relaxing": {"cell_A": [[3.841, 0.0, 0.0], [0.0, 3.841, 0.0], [0.0, 0.0, 5.432]], "symbols": ["Si", "Si", "Si", "Si"], "positions_A": [[0.0, 0.0, 0.679], [1.92, 0.0, 2.037], [1.92, 1.92, 3.395], [0.0, 1.92, 4.753]]}}, "superlattice_before_relaxing": {"cell_A": [[7.682, 0.0, 0.0], [0.0, 7.682, 0.0], [0.0, 0.0, 33.271]], "symbols": ["Ge", "Ge", "Si", "Si", "Si", "Si", "Ge", "Sn", "Si", "Ge", "Si", "Si", "Ge", "Ge", "Si", "Ge", "Si", "Si", "Sn", "Si", "Si", "Si", "Si", "Si", "Si", "Ge", "Si", "Si", "Si", "Si", "Ge", "Ge", "Ge", "Ge", "Si", "Si", "Si", "Ge", "Si", "Si", "Si", "Si", "Sn", "Si", "Si", "Ge", "Si", "Si", "Si", "Si", "Si", "Si", "Si", "Si", "Si", "Si", "Si", "Si", "Si", "Si", "Si", "Si", "Si", "Si", "Si", "Si", "Si", "Si", "Si", "Si", "Si", "Si", "Si", "Si", "Si", "Si", "Si", "Si", "Si", "Si", "Si", "Si", "Si", "Si", "Si", "Si", "Si", "Si", "Si", "Si", "Si", "Si", "Si", "Si", "Si", "Si"], "positions_A": [[7.68, 7.579, 0.803], [1.978, 7.678, 2.192], [1.933, 1.923, 3.602], [0.109, 1.89, 5.037], [0.015, 7.663, 6.384], [1.937, 7.625, 7.745], [2.033, 1.885, 9.111], [7.644, 1.935, 10.597], [0.028, 3.945, 0.774], [1.949, 3.85, 2.174], [1.945, 5.763, 3.603], [7.671, 5.793, 4.93], [7.67, 3.858, 6.361], [1.965, 3.898, 7.768], [1.93, 5.792, 9.172], [0.043, 5.744, 10.579], [3.849, 0.004, 0.689], [5.709, 7.555, 2.079], [5.756, 1.9, 3.557], [3.737, 1.92, 5.067], [3.823, 7.645, 6.361], [5.741, 0.007, 7.721], [5.637, 1.917, 9.078], [3.87, 1.908, 10.61], [3.823, 3.833, 0.664], [5.741, 3.973, 2.06], [5.73, 5.789, 3.57], [3.847, 5.765, 4.958], [3.849, 3.877, 6.339], [5.714, 3.831, 7.738], [5.754, 5.761, 9.148], [3.801, 5.771, 10.599], [7.68, 7.579, 12.12], [1.978, 7.678, 13.509], [1.933, 1.923, 14.919], [0.109, 1.89, 16.354], [0.028, 3.945, 12.09], [1.949, 3.85, 13.49], [1.945, 5.763, 14.92], [7.671, 5.793, 16.247], [3.849, 0.004, 12.006], [5.709, 7.555, 13.396], [5.756, 1.9, 14.874], [3.737, 1.92, 16.384], [3.823, 3.833, 11.981], [5.741, 3.973, 13.377], [5.73, 5.789, 14.887], [3.847, 5.765, 16.275], [0.0, 0.0, 17.654], [1.92, 0.0, 19.012], [1.92, 1.92, 20.37], [0.0, 1.92, 21.728], [0.0, 0.0, 23.086], [1.92, 0.0, 24.444], [1.92, 1.92, 25.802], [0.0, 1.92, 27.16], [0.0, 0.0, 28.518], [1.92, 0.0, 29.876], [1.92, 1.92, 31.234], [0.0, 1.92, 32.592], [0.0, 3.841, 17.654], [1.92, 3.841, 19.012], [1.92, 5.762, 20.37], [0.0, 5.762, 21.728], [0.0, 3.841, 23.086], [1.92, 3.841, 24.444], [1.92, 5.762, 25.802], [0.0, 5.762, 27.16], [0.0, 3.841, 28.518], [1.92, 3.841, 29.876], [1.92, 5.762, 31.234], [0.0, 5.762, 32.592], [3.841, 0.0, 17.654], [5.762, 0.0, 19.012], [5.762, 1.92, 20.37], [3.841, 1.92, 21.728], [3.841, 0.0, 23.086], [5.762, 0.0, 24.444], [5.762, 1.92, 25.802], [3.841, 1.92, 27.16], [3.841, 0.0, 28.518], [5.762, 0.0, 29.876], [5.762, 1.92, 31.234], [3.841, 1.92, 32.592], [3.841, 3.841, 17.654], [5.762, 3.841, 19.012], [5.762, 5.762, 20.37], [3.841, 5.762, 21.728], [3.841, 3.841, 23.086], [5.762, 3.841, 24.444], [5.762, 5.762, 25.802], [3.841, 5.762, 27.16], [3.841, 3.841, 28.518], [5.762, 3.841, 29.876], [5.762, 5.762, 31.234], [3.841, 5.762, 32.592]]}, "superlattice_after_relaxing": {"cell_A": [[7.682, 0.0, 0.0], [0.0, 7.682, 0.0], [0.0, 0.0, 33.271]], "symbols": ["Ge", "Ge", "Si", "Si", "Si", "Si", "Ge", "Sn", "Si", "Ge", "Si", "Si", "Ge", "Ge", "Si", "Ge", "Si", "Si", "Sn", "Si", "Si", "Si", "Si", "Si", "Si", "Ge", "Si", "Si", "Si", "Si", "Ge", "Ge", "Ge", "Ge", "Si", "Si", "Si", "Ge", "Si", "Si", "Si", "Si", "Sn", "Si", "Si", "Ge", "Si", "Si", "Si", "Si", "Si", "Si", "Si", "Si", "Si", "Si", "Si", "Si", "Si", "Si", "Si", "Si", "Si", "Si", "Si", "Si", "Si", "Si", "Si", "Si", "Si", "Si", "Si", "Si", "Si", "Si", "Si", "Si", "Si", "Si", "Si", "Si", "Si", "Si", "Si", "Si", "Si", "Si", "Si", "Si", "Si", "Si", "Si", "Si", "Si", "Si"], "positions_A": [[7.687, 7.66, 0.707], [1.947, 7.679, 2.177], [1.927, 1.918, 3.594], [0.106, 1.885, 5.031], [0.014, 7.663, 6.379], [1.942, 7.621, 7.728], [2.037, 1.882, 9.097], [7.642, 1.934, 10.584], [0.027, 3.856, 0.692], [1.915, 3.839, 2.163], [1.912, 5.76, 3.582], [7.666, 5.792, 4.933], [7.668, 3.854, 6.354], [1.971, 3.901, 7.753], [1.932, 5.794, 9.16], [0.043, 5.746, 10.567], [3.833, -0.028, 0.707], [5.734, 7.568, 2.042], [5.752, 1.891, 3.551], [3.732, 1.916, 5.055], [3.823, 7.633, 6.333], [5.736, 0.004, 7.705], [5.633, 1.915, 9.061], [3.873, 1.905, 10.599], [3.813, 3.859, 0.704], [5.767, 3.952, 2.041], [5.764, 5.791, 3.527], [3.852, 5.764, 4.902], [3.85, 3.885, 6.31], [5.708, 3.832, 7.723], [5.753, 5.761, 9.136], [3.803, 5.775, 10.59], [7.677, 7.577, 12.115], [1.979, 7.681, 13.504], [1.932, 1.932, 14.908], [0.115, 1.925, 16.354], [0.029, 3.947, 12.079], [1.956, 3.851, 13.473], [1.958, 5.759, 14.908], [7.684, 5.767, 16.23], [3.855, 0.006, 12.006], [5.712, 7.552, 13.407], [5.762, 1.913, 14.868], [3.737, 1.931, 16.369], [3.826, 3.833, 11.963], [5.738, 3.978, 13.362], [5.724, 5.779, 14.896], [3.839, 5.761, 16.299], [0.025, -0.023, 17.652], [1.916, -0.026, 19.047], [1.914, 1.924, 20.372], [-0.0, 1.922, 21.739], [-0.004, 0.005, 23.103], [1.922, 0.001, 24.455], [1.92, 1.92, 25.816], [-0.003, 1.92, 27.173], [-0.005, 0.004, 28.536], [1.921, 0.011, 29.884], [1.926, 1.92, 31.264], [-0.0, 1.939, 32.615], [0.02, 3.874, 17.65], [1.913, 3.874, 19.046], [1.919, 5.764, 20.425], [-0.011, 5.764, 21.753], [-0.004, 3.84, 23.103], [1.922, 3.841, 24.456], [1.921, 5.763, 25.817], [-0.001, 5.761, 27.179], [-0.003, 3.836, 28.535], [1.926, 3.827, 29.881], [1.924, 5.759, 31.207], [0.029, 5.735, 32.574], [3.821, -0.011, 17.677], [5.769, 0.003, 19.001], [5.77, 1.922, 20.367], [3.843, 1.923, 21.726], [3.846, 0.006, 23.097], [5.761, 0.004, 24.46], [5.762, 1.921, 25.816], [3.844, 1.918, 27.17], [3.845, 0.004, 28.535], [5.76, -0.001, 29.907], [5.755, 1.925, 31.266], [3.84, 1.917, 32.643], [3.824, 3.862, 17.686], [5.772, 3.845, 19.007], [5.766, 5.766, 20.37], [3.854, 5.763, 21.748], [3.846, 3.838, 23.097], [5.761, 3.839, 24.462], [5.761, 5.763, 25.817], [3.841, 5.763, 27.177], [3.843, 3.836, 28.526], [5.755, 3.838, 29.894], [5.756, 5.753, 31.262], [3.809, 5.757, 32.596]]}, "run_times": ["r²SCAN+rVV10 relaxation of a strained layer in VASP, 2 runs (4 to 32 atoms): 43 to 1,523 s each on 16 vCPUs (AMD EPYC).", "r²SCAN and HSE06 levels of a strained layer in VASP, 2 runs (4 to 32 atoms): 32 to 1,278 s each on 16 vCPUs (AMD EPYC, Intel Xeon).", "r²SCAN levels of a strained layer, without and with spin–orbit coupling, in VASP, 2 runs (4 to 32 atoms): 29 to 427 s each on 16 vCPUs (AMD EPYC, Intel Xeon).", "r²SCAN relaxation of the superlattice in VASP (96 atoms): 353 s on 60 vCPUs (AMD EPYC)."]}